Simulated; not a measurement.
{"formula": "Mg2Ni3Sn", "space_group": "R-3m", "property": "band gap", "method": {"name": "HSE06, without phonons or spin–orbit coupling", "program": "dft", "known_error": "In our tests HSE06 closed several narrow gaps, of up to 0.3 eV, and an optical one of 0.75 eV. A zero can also be false where the real crystal has a lower symmetry."}, "structure": {"cell": {"a": 5.086, "c": 12.048}, "sites": [["Mg", "6c", 0, 0, 0.3799], ["Ni", "9d", 0.5, 0, 0.5], ["Sn", "3a", 0, 0, 0]], "relaxed_in": "r²SCAN", "starting_structure": "a calculated one from the Alexandria database"}, "values": {"band_gap_eV": 0.0, "band_gap_with_spin_orbit_eV": null}, "ground_state": {"method": "r²SCAN", "program": "dft", "energy_above_hull_meV_per_atom": 33, "band_gap_eV": 0.0, "band_gap_with_spin_orbit_eV": 0.0, "magnetic_order": "none"}, "notes_on_the_results": {"notes": ["HSE06 with spin–orbit coupling wasn't run, since so plain a metal would have no gap with it either.", "The remaining notes are on the crystal's structure and ground state.", "Another structure of this formula, one from OQMD in space group P6_3/mmc, lies 26 meV per atom below the crystal."]}, "run_times": {"this_property": ["HSE06 single point with band energies (6 atoms, 6×6×6 k-mesh, bands at 10 k-points): 23 s on 16 vCPUs (AMD EPYC)."]}}